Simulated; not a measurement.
{"material": "Pmn2₁ WTe₂(001) on Pm-3m NdHg(111)", "family": "joints between two conductors", "design": {"substrate": "NdHg", "film": "WTe2", "fit": 1}, "method": "One abrupt interface between two stoichiometric slabs in vacuum, at 0 K, with the film strained to the substrate. Indices are on the axes of each space group's standard setting. Each crystal was relaxed beforehand in r²SCAN+rVV10 in VASP. The learned potential PET-MAD ranked its faces and endings, and with D3 chose the arrangement, and but for magnetic metals and some other magnets set the film's thinning and inner displacements and each slab's far face, which DFT holds as they are. r²SCAN+rVV10 in our DFT code (PAW, 480 eV, dipole correction) relaxed up to 6 Å on each side of the interface, and the same atoms of each slab alone, for up to three pairs of endings. The values are those of the pair with the highest work of separation less the cost of its two cuts, which is the potential's less what the bare slabs gain in DFT.", "check_against_measurements": {"summary": "The works were compared with published values for 30 pairs. The 6 pairs of solid elements, whose values rest on estimated surface energies, were 0.27 J/m² off (root mean square), but the 24 of a metal on a carbide, nitride or boride, mostly measured as liquid drops and then raised by 28% (the median by which the solid metals' calculated surface energies exceed their liquids' measured surface tensions), were 1.3 J/m² too high on average, and their differences hardly beat predicting none (1.15 against 1.26 J/m²). The work functions of 41 faces, nearly all of elements, were 0.31 eV off, and 0.11 eV too low on average. Works between other compounds, and the distance, are unchecked. About a fifth of the library was added after this comparison: most of its magnets, ordered alloys and semimetals, every crystal of over 24 atoms, and those with Pr, Nd or a noble gas.", "properties": {"work of separation": {"bar": "missed, with an error in a change of 1.18 J/m², against a bar of 0.45 and 1.44 for predicting no change", "least_change_taken_as_resolved": "1.45 J/m²"}, "contact potential": {"bar": "missed, with an error in a change of 0.41 eV, against a bar of 0.30 and 0.82 for predicting no change", "least_change_taken_as_resolved": "0.45 eV"}}}, "warnings": ["The 4f electrons of Nd are held in the core, as for a trivalent atom, by pslibrary's PAW files with an added f projector that was set by agreement with VASP.", "Nothing tests how far the two crystals would react in time, or whether this interface could be grown. Other faces, endings or oxygen contents can give very different values."], "caution": "Some of these results are doubtful; see the notes after them.", "substrate": {"formula": "NdHg", "space_group": "Pm-3m", "lattice_lengths_A": [3.8, 3.8, 3.8], "face": "(111)", "cells_in_the_ending": 1, "outer_planes_before_relaxing": "Nd, Hg at 1.1 Å, Nd at 2.2 Å", "on_the_relaxed_bare_face": "each element's outermost atom lies at a depth of 0.0 Å for Nd and 0.7 Å for Hg", "bare_work_function_eV": 2.67}, "film": {"formula": "WTe2", "space_group": "Pmn2_1", "lattice_lengths_A": [3.497, 6.279, 14.387], "face": "(001)", "cells_in_the_ending": 1, "outer_planes_before_relaxing": "Te, Te at 0.6 Å, W₂ at 2.1 Å", "on_the_relaxed_bare_face": "each element's outermost atom lies at a depth of 0.0 Å for Te and 2.0 Å for W", "note": "The lattice lengths are the unstrained crystal's, and the bare levels the strained film's.", "bare_work_function_eV": 4.68}, "fit": "7 cells of WTe₂(001) on 6 of NdHg(111), with [2-10] along [1-21], in 150.1 Å² and 156 atoms; the film is strained by +0.6% and −3.0% in the plane and +1.5% along its normal", "values": {"work_of_separation_J_per_m2": 1.15, "shortest_distance_across_A": 2.99, "contact_potential_eV": 2.0}, "standard_errors": {}, "definitions": {"work_of_separation_J_per_m2": "The energy to part the interface into two relaxed slabs, with the film still strained.", "shortest_distance_across_A": "The shortest distance between an atom of the substrate and one of the film.", "contact_potential_eV": "The film's work function less the substrate's, on the bare faces that join."}, "search": ["the learned potential PET-MAD, with D3's dispersion, relaxed 32 placings of 2 pairs of endings, and has a work of separation of 1.37 J/m² for this one", "NdHg ends, before relaxing and in one cell of its face, in Nd, Hg at 1.1 Å, Nd at 2.2 Å", "WTe₂ ends, before relaxing and in one cell of its face, in Te, Te at 0.6 Å, W₂ at 2.1 Å", "the potential has no spin, and was given La in place of Nd"], "other_endings": ["in the same DFT with NdHg ending in Hg, Nd at 1.1 Å, Hg at 2.2 Å, which ranks 0.15 J/m² behind: contact potential +0.96 eV and work of separation 1.01 J/m², with a bare work function of 3.72 eV for NdHg and Te–Hg nearest across (its joined cell's furthest atom, of Nd, moved 1.18 Å)"], "bonding": "shortest distance across 2.99 Å (Te–Nd, the film's atom first); contacts within 1.17 times their covalent radii and 0.7 Å of both atoms' shortest: Te–Nd 12.7 per nm² at 2.99–3.52 Å", "structure": {"cell_A": [[0.0, 9.308, 0.0], [-16.122, 0.0, 0.0], [0.0, 0.0, 40.32]], "symbols": "Hg Nd Hg Nd Hg Nd Hg Nd Hg Nd Hg Nd Hg Nd Hg Nd Hg Nd Hg Nd Hg Nd Hg Nd Hg Nd Hg Nd Hg Nd Hg Nd Hg Nd Hg Nd Hg Nd Hg Nd Hg Nd Hg Nd Hg Nd Hg Nd Hg Nd Hg Nd Hg Nd Hg Nd Hg Nd Hg Nd Hg Nd Hg Nd Hg Nd Hg Nd Hg Nd Hg Nd Te Te W W Te Te Te Te W W Te Te Te Te W W Te Te Te Te W W Te Te Te Te W W Te Te Te Te W W Te Te Te Te W W Te Te Te Te W W Te Te Te Te W W Te Te Te Te W W Te Te Te Te W W Te Te Te Te W W Te Te Te Te W W Te Te Te Te W W Te Te", "substrate_atoms": 72, "positions_from_the_learned_potential_A": [[-10.76, 3.09, 7.13], [-8.07, 1.54, 8.02], [-10.75, 9.3, 9.1], [-10.75, 3.1, 10.35], [-8.06, 1.55, 11.41], [-10.75, 0.0, 12.63], [-10.75, 3.1, 13.73], [-8.0, 1.57, 14.73], [-10.73, 0.22, 16.11], [-10.8, 3.46, 16.89], [-8.01, 1.7, 17.86], [-10.71, 0.88, 19.37], [-13.44, 7.75, 7.13], [-10.75, 6.2, 8.02], [-13.44, 4.65, 9.1], [-13.44, 7.75, 10.35], [-10.75, 6.21, 11.41], [-13.44, 4.65, 12.63], [-13.44, 7.76, 13.73], [-10.74, 6.23, 14.81], [-13.73, 4.51, 16.11], [-13.15, 7.55, 16.99], [-10.7, 6.3, 18.54], [-13.19, 4.08, 19.42], [-5.38, 3.09, 7.13], [-2.69, 1.54, 8.02], [-5.38, 9.3, 9.1], [-5.38, 3.1, 10.35], [-2.69, 1.55, 11.41], [-5.37, 0.0, 12.63], [-5.37, 3.1, 13.73], [-2.68, 1.5, 14.98], [-5.48, 0.06, 16.39], [-5.15, 3.19, 17.29], [-2.8, 1.54, 18.64], [-6.12, 9.3, 19.83], [-8.07, 7.75, 7.13], [-5.38, 6.2, 8.02], [-8.07, 4.65, 9.1], [-8.07, 7.75, 10.35], [-5.38, 6.21, 11.41], [-8.06, 4.65, 12.63], [-8.06, 7.76, 13.73], [-5.32, 6.25, 14.9], [-7.89, 4.6, 16.21], [-8.2, 7.7, 17.05], [-5.51, 6.28, 18.26], [-8.28, 4.46, 19.66], [-0.01, 3.09, 7.13], [-13.44, 1.54, 8.02], [-0.01, 9.3, 9.1], [-0.01, 3.1, 10.35], [-13.44, 1.55, 11.41], [-0.0, 0.0, 12.63], [0.0, 3.1, 13.73], [-13.49, 1.53, 14.8], [-15.99, 9.12, 16.36], [-0.2, 2.86, 17.28], [-13.58, 1.26, 18.03], [-15.74, 8.67, 19.8], [-2.69, 7.75, 7.13], [-0.01, 6.2, 8.02], [-2.69, 4.65, 9.1], [-2.69, 7.75, 10.35], [-0.0, 6.21, 11.41], [-2.69, 4.65, 12.63], [-2.69, 7.76, 13.73], [-0.05, 6.22, 14.78], [-2.58, 4.76, 16.24], [-2.76, 7.89, 17.27], [-15.88, 6.04, 18.0], [-2.26, 5.1, 19.75], [-3.57, 2.15, 33.19], [-4.69, 5.46, 32.59], [-2.86, 3.87, 31.2], [-2.38, 1.12, 30.98], [-5.14, 3.52, 29.6], [-1.67, 2.83, 28.99], [-4.27, 5.15, 25.97], [-3.07, 1.78, 25.3], [-4.96, 3.45, 24.02], [-5.38, 6.27, 23.76], [-2.71, 3.73, 22.48], [-6.11, 4.45, 21.86], [-1.26, 4.81, 33.19], [-2.39, 8.12, 32.59], [-0.56, 6.53, 31.2], [-0.07, 3.78, 30.98], [-2.84, 6.17, 29.6], [-15.48, 5.49, 28.99], [-2.01, 7.77, 25.97], [-0.88, 4.48, 25.39], [-2.69, 6.09, 23.93], [-3.31, 8.71, 23.79], [-0.48, 6.41, 22.23], [-3.93, 7.18, 21.55], [-5.87, 8.8, 33.19], [-7.0, 2.8, 32.59], [-5.16, 1.21, 31.2], [-4.68, 7.77, 30.98], [-7.45, 0.86, 29.6], [-3.97, 0.17, 28.99], [-6.63, 2.41, 25.87], [-5.54, 8.45, 25.42], [-7.42, 0.63, 23.91], [-7.88, 3.37, 23.69], [-5.06, 1.11, 22.53], [-8.43, 1.71, 21.52], [-10.48, 3.48, 33.19], [-11.6, 6.79, 32.59], [-9.77, 5.2, 31.2], [-9.29, 2.45, 30.98], [-12.05, 4.84, 29.6], [-8.57, 4.16, 28.99], [-11.15, 6.36, 25.83], [-10.14, 3.1, 25.29], [-12.04, 4.62, 23.89], [-12.34, 7.6, 23.79], [-9.7, 5.07, 22.46], [-13.24, 5.94, 21.88], [-8.17, 6.14, 33.19], [-9.3, 0.14, 32.59], [-7.47, 7.86, 31.2], [-6.98, 5.11, 30.98], [-9.75, 7.5, 29.6], [-6.27, 6.82, 28.99], [-8.98, 9.13, 25.94], [-7.7, 5.74, 25.26], [-9.48, 7.44, 23.93], [-10.12, 0.84, 23.66], [-7.28, 7.67, 22.31], [-10.77, 8.29, 21.76], [-12.78, 0.82, 33.19], [-13.91, 4.13, 32.59], [-12.07, 2.54, 31.2], [-11.59, 9.1, 30.98], [-14.36, 2.19, 29.6], [-10.88, 1.5, 28.99], [-13.59, 3.85, 25.93], [-12.33, 0.56, 25.36], [-14.1, 2.2, 23.86], [-14.88, 4.72, 23.69], [-11.94, 2.42, 22.16], [-15.49, 3.08, 21.45], [-15.08, 7.47, 33.19], [-0.09, 1.47, 32.59], [-14.37, 9.19, 31.2], [-13.89, 6.44, 30.98], [-0.54, 8.83, 29.6], [-13.18, 8.15, 28.99], [-15.72, 1.08, 25.81], [-14.69, 7.07, 25.25], [-0.49, 8.63, 23.92], [-0.74, 2.29, 23.72], [-14.23, 9.15, 22.5], [-1.73, 0.53, 21.88]], "relaxed_positions_A": [[-10.76, 3.09, 7.13], [-8.07, 1.54, 8.02], [-10.75, 9.3, 9.1], [-10.75, 3.1, 10.35], [-8.06, 1.55, 11.41], [-10.75, 0.0, 12.63], [-10.75, 3.1, 13.73], [-8.01, 1.54, 14.62], [-10.77, -0.01, 15.92], [-10.72, 3.21, 16.65], [-7.95, 1.68, 17.7], [-10.7, 0.87, 19.07], [-13.44, 7.75, 7.13], [-10.75, 6.2, 8.02], [-13.44, 4.65, 9.1], [-13.44, 7.75, 10.35], [-10.75, 6.21, 11.41], [-13.44, 4.65, 12.63], [-13.44, 7.76, 13.73], [-10.74, 6.25, 14.66], [-13.58, 4.6, 15.93], [-13.32, 7.6, 16.95], [-10.68, 6.2, 17.92], [-12.89, 4.02, 19.17], [-5.38, 3.09, 7.13], [-2.69, 1.54, 8.02], [-5.38, 9.3, 9.1], [-5.38, 3.1, 10.35], [-2.69, 1.55, 11.41], [-5.37, 0.0, 12.63], [-5.37, 3.1, 13.73], [-2.68, 1.56, 14.74], [-5.4, 0.12, 16.15], [-5.24, 3.23, 17.06], [-2.72, 1.63, 18.09], [-6.09, 9.32, 19.48], [-8.07, 7.75, 7.13], [-5.38, 6.2, 8.02], [-8.07, 4.65, 9.1], [-8.07, 7.75, 10.35], [-5.38, 6.21, 11.41], [-8.06, 4.65, 12.63], [-8.06, 7.76, 13.73], [-5.34, 6.26, 14.71], [-7.92, 4.69, 16.0], [-8.1, 7.74, 16.89], [-5.42, 6.33, 17.97], [-8.48, 4.4, 19.32], [-0.01, 3.09, 7.13], [-13.44, 1.54, 8.02], [-0.01, 9.3, 9.1], [-0.01, 3.1, 10.35], [-13.44, 1.55, 11.41], [0.0, 0.0, 12.63], [0.0, 3.1, 13.73], [-13.48, 1.52, 14.73], [-16.03, 9.24, 16.06], [-0.06, 2.99, 17.06], [-13.61, 1.26, 17.92], [-15.9, 8.77, 19.41], [-2.69, 7.75, 7.13], [-0.01, 6.2, 8.02], [-2.69, 4.65, 9.1], [-2.69, 7.75, 10.35], [-0.0, 6.21, 11.41], [-2.69, 4.65, 12.63], [-2.69, 7.76, 13.73], [0.0, 6.22, 14.64], [-2.58, 4.72, 15.97], [-2.72, 7.88, 16.98], [-16.02, 6.1, 17.79], [-2.38, 5.11, 19.38], [-3.74, 2.28, 32.88], [-4.87, 5.58, 32.28], [-3.04, 3.99, 30.89], [-2.55, 1.25, 30.67], [-5.32, 3.64, 29.29], [-1.84, 2.96, 28.68], [-4.33, 5.16, 25.63], [-3.16, 1.81, 24.97], [-5.11, 3.44, 23.69], [-5.4, 6.3, 23.43], [-2.79, 3.78, 22.16], [-6.22, 4.48, 21.53], [-1.44, 4.94, 32.88], [-2.57, 8.24, 32.28], [-0.73, 6.65, 30.89], [-0.25, 3.91, 30.67], [-3.02, 6.3, 29.29], [-15.66, 5.62, 28.68], [-2.08, 7.79, 25.66], [-0.93, 4.52, 25.09], [-2.72, 6.13, 23.61], [-3.35, 8.74, 23.47], [-0.51, 6.45, 21.93], [-3.95, 7.18, 21.28], [-6.04, 8.93, 32.88], [-7.17, 2.92, 32.28], [-5.34, 1.34, 30.89], [-4.86, 7.89, 30.67], [-7.62, 0.98, 29.29], [-4.14, 0.3, 28.68], [-6.73, 2.45, 25.6], [-5.57, 8.48, 25.11], [-7.42, 0.7, 23.61], [-8.0, 3.38, 23.41], [-5.09, 1.13, 22.18], [-8.51, 1.72, 21.27], [-10.65, 3.61, 32.88], [-11.78, 6.91, 32.28], [-9.94, 5.32, 30.89], [-9.46, 2.58, 30.67], [-12.23, 4.97, 29.29], [-8.75, 4.29, 28.68], [-11.21, 6.42, 25.51], [-10.22, 3.13, 25.01], [-12.13, 4.66, 23.6], [-12.38, 7.62, 23.44], [-9.77, 5.08, 22.12], [-13.29, 5.94, 21.54], [-8.35, 6.27, 32.88], [-9.48, 0.27, 32.28], [-7.64, 7.98, 30.89], [-7.16, 5.24, 30.67], [-9.93, 7.63, 29.29], [-6.45, 6.95, 28.68], [-9.0, 9.13, 25.62], [-7.75, 5.76, 24.92], [-9.54, 7.47, 23.59], [-10.15, 0.85, 23.37], [-7.32, 7.73, 22.0], [-10.82, 8.33, 21.42], [-12.95, 0.95, 32.88], [-14.08, 4.25, 32.28], [-12.25, 2.66, 30.89], [-11.77, 9.22, 30.67], [-14.53, 2.31, 29.29], [-11.05, 1.63, 28.68], [-13.65, 3.81, 25.64], [-12.41, 0.55, 25.02], [-14.21, 2.17, 23.56], [-14.89, 4.78, 23.41], [-11.99, 2.44, 21.92], [-15.46, 3.17, 21.27], [-15.26, 7.6, 32.88], [-0.26, 1.6, 32.28], [-14.55, 9.31, 30.89], [-14.07, 6.56, 30.67], [-0.71, 8.96, 29.29], [-13.36, 8.28, 28.68], [-15.83, 1.14, 25.54], [-14.74, 7.13, 24.94], [-0.56, 8.7, 23.63], [-0.81, 2.33, 23.42], [-14.31, 9.14, 22.13], [-1.77, 0.59, 21.55]], "largest_force_eV_per_A": 0.067}, "notes_on_the_results": {"warnings": ["WTe₂ has few states at its Fermi level, which its faces, strain or doping can therefore move, and it's calculated without spin–orbit coupling."]}, "run_times": ["structure search with the learned potential PET-MAD and D3 (156 atoms): 165 s on 16 vCPUs (Intel Xeon).", "r²SCAN+rVV10 relaxation of a slab in our DFT code, 5 runs (72 to 156 atoms): 130 to 2,078 s each on 16 vCPUs (AMD EPYC).", "r²SCAN+rVV10 single point of a slab in our DFT code, 2 runs (156 atoms): 406 to 540 s each on 60 vCPUs (Intel Xeon).", "r²SCAN+rVV10 single point of a slab in our DFT code, 3 runs (72 to 84 atoms): 64 to 301 s each on 16 vCPUs (AMD EPYC, Intel Xeon)."]}